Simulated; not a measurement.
{"formula": "AgScTe2", "space_group": "R3m", "property": "spin–orbit splittings at the band edges", "method": {"name": "r²SCAN with spin–orbit coupling", "program": "dft", "known_error": "In our tests on 11 semiconductors with no atom heavier than tellurium, r²SCAN's split-off energies were typically 5% under the measured ones (in Carrier and Wei, arXiv:cond-mat/0403409), while its gaps are usually too narrow, and its spin splittings have had only one test against measurement (Sakano et al., arXiv:1205.3005)."}, "notes": ["The bands, and so the gap, were made self-consistent with spin–orbit coupling, with no atom moved.", "Coordinates of k are in the reciprocal axes of the conventional cell.", "The remaining notes are on the crystal's structure and ground state.", "r²SCAN+rVV10 puts Cu's and Ag's filled d levels too high, so such a compound's gap is typically 0.6 to 1.1 eV too narrow, and can close.", "With spin–orbit coupling a gap in r²SCAN+rVV10 is usually too narrow, so it needn't be nearer the real one than the gap without."], "caution": "Some of these results are doubtful; see the notes after them.", "values": {"r²SCAN_gap_without_the_coupling_eV": 0.5, "r²SCAN_gap_with_the_coupling_eV": 0.22, "valence_top_at": "Γ", "conduction_bottom_at": "zone-boundary point k = (0, 0.5, 1)", "valence_spin_splitting_meV": 0, "valence_spin_splitting_coefficient_α_eV_Å": 0.07, "conduction_spin_splitting_meV": 0, "conduction_spin_splitting_coefficient_α_eV_Å": 0.14}, "structure": {"cell": {"a": 4.229, "c": 22.278}, "sites": [["Ag", "3a", 0, 0, 0], ["Sc", "3a", 0, 0, 0.1425], ["Te", "3a", 0, 0, 0.3983], ["Te", "3a", 0, 0, 0.879]], "relaxed_in": "r²SCAN+rVV10", "starting_structure": "a calculated one from the Open Quantum Materials Database"}, "ground_state": {"method": "r²SCAN+rVV10", "program": "dft", "energy_above_hull_meV_per_atom": 21, "magnetic_order": "none"}, "notes_on_the_results": {"notes": ["r²SCAN's gap with the coupling, 0.22 eV, is well under HSE06's with spin–orbit coupling, 0.62, which can make the spin splittings many times too large.", "Without the coupling, the valence edge at Γ has three levels within 495 meV. With it, the second pair of levels there lies 301 meV lower than the first, and the third 1.04 eV lower. The closest fit to one threefold level has a split-off energy of 779 meV. That doesn't count as a value, since levels so far apart may be unrelated, and fit by chance.", "Without the coupling, the conduction edge isn't a threefold level that lies clear of the other bands, so it gets no split-off energy.", "Spins at the valence edge: the band's two branches lie within 1 meV of each other. Near Γ they part by 2αk, with a linear coefficient α of 0.07 eV Å along [0 0 1] and next to nothing across it. The two branches carry next to no spin.", "Spins at the conduction edge: the band's two branches lie within 1 meV of each other. Near the zone-boundary point k = (0, 0.5, 1) they part by 2αk, with a linear coefficient α of 0.14 eV Å along [1 0 0] and next to nothing across it. The spins keep mostly to one axis, roughly along [1 3 2]. Their component along it makes up 92% of their squared length, with each direction of k weighted by its splitting squared. The points that are equivalent to it, or nearly, have other axes, and over them all the share is 87%. Rashba's pattern makes up 33% of the spins' squared length, with the same weights.", "The remaining notes are on the crystal's structure and ground state.", "Another structure of this formula, one built by analogy with a form of AgScSe₂, in space group P-3m1, lies 17 meV per atom below the crystal."]}, "run_times": {"this_property": ["r²SCAN single point, 2 runs (4 atoms): 5 s (100 k-points) and 9 s (392 k-points) on 4 vCPUs (AMD EPYC).", "r²SCAN single point with band energies, 2 runs (4 atoms, 242 k-points): 7 s (bands at 20 k-points) and 17 s (bands at 150 k-points) on 4 vCPUs (AMD EPYC).", "r²SCAN+SOC single point with band energies (4 atoms, 196 k-points, with a search for the band edges over many further k-points): 16 s on 16 vCPUs (AMD EPYC).", "Together these used 6.8 vCPU-minutes."]}}